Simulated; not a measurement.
{"formula": "Pb3UO6", "space_group": "Pnma", "property": "electric field gradients and quadrupole couplings", "method": {"name": "r²SCAN", "program": "dft", "known_error": "In our tests on 74 crystals, 83 quadrupole couplings of various elements lay typically 10% from the measured ones, and within 25% four times in five, though small ones can be far off."}, "notes": ["The gradients are for atoms at rest. Vzz is the tensor's principal value of largest size. A coupling is the size of eQVzz/h, for the isotope's tabulated quadrupole moment Q (Stone, IAEA, INDC(NDS)-0833, 2021). A site's number counts its element's sites in the structure's order. The gradients are calculated with harder PAW data than usual, which can change the gradients at elements other than U by about a tenth.", "Spin–orbit coupling is left out, which can move the gradients at and beside Pb and U. In our tests it moved some heavy elements' by next to nothing, and Bi's in Bi₂Se₃ by over half.", "The remaining notes are on the crystal's structure and ground state.", "Where empty 5f levels set the gap, that in r²SCAN can be far narrower than a hybrid functional's, and we haven't tested it against measurement.", "With spin–orbit coupling a gap in r²SCAN is usually too narrow, so it needn't be nearer the real one than the gap without."], "caution": "Some of these results are doubtful; see the notes after them.", "values": {"sites": {"Pb1": {"Vzz_1e21_V_per_m2": -29.2, "asymmetry": 0.1}, "Pb2": {"Vzz_1e21_V_per_m2": -27.5, "asymmetry": 0.34}, "Pb3": {"Vzz_1e21_V_per_m2": -44.2, "asymmetry": 0.2}, "Pb4": {"Vzz_1e21_V_per_m2": -27.5, "asymmetry": 0.27}, "Pb5": {"Vzz_1e21_V_per_m2": -38.5, "asymmetry": 0.54}, "U": {"Vzz_1e21_V_per_m2": 15.5, "asymmetry": 0.27, "Vzz_axis": "at 32° to its shortest bond (to O)"}, "O1": {"Vzz_1e21_V_per_m2": -0.98, "asymmetry": 0.33, "isotope": "17O", "quadrupole_coupling_size_MHz": 0.606, "highest_NQR_line_MHz": 0.178}, "O2": {"Vzz_1e21_V_per_m2": -2.12, "asymmetry": 0.49, "isotope": "17O", "quadrupole_coupling_size_MHz": 1.31, "highest_NQR_line_MHz": 0.376}, "O3": {"Vzz_1e21_V_per_m2": 1.14, "asymmetry": 0.83, "isotope": "17O", "quadrupole_coupling_size_MHz": 0.705, "highest_NQR_line_MHz": 0.192}, "O4": {"Vzz_1e21_V_per_m2": -1.32, "asymmetry": 0.79, "isotope": "17O", "quadrupole_coupling_size_MHz": 0.816, "highest_NQR_line_MHz": 0.224}, "O5": {"Vzz_1e21_V_per_m2": 1.68, "asymmetry": 0.96, "isotope": "17O", "quadrupole_coupling_size_MHz": 1.04, "highest_NQR_line_MHz": 0.276}, "O6": {"Vzz_1e21_V_per_m2": 1.67, "asymmetry": 0.39, "isotope": "17O", "quadrupole_coupling_size_MHz": 1.03, "highest_NQR_line_MHz": 0.301}, "O7": {"Vzz_1e21_V_per_m2": -2.47, "asymmetry": 0.66, "isotope": "17O", "quadrupole_coupling_size_MHz": 1.53, "highest_NQR_line_MHz": 0.428}, "O8": {"Vzz_1e21_V_per_m2": 1.5, "asymmetry": 0.39, "isotope": "17O", "quadrupole_coupling_size_MHz": 0.93, "highest_NQR_line_MHz": 0.272}}}, "structure": {"cell": {"a": 13.762, "b": 8.231, "c": 12.447}, "sites": [["Pb", "4c", 0.0028, 0.25, 0.0145], ["Pb", "4c", 0.0341, 0.25, 0.5259], ["Pb", "4c", 0.1794, 0.25, 0.7624], ["Pb", "4c", 0.3515, 0.25, 0.2314], ["Pb", "8d", 0.2315, 0.5304, 0.0059], ["U", "8d", 0.0869, 0.5022, 0.2598], ["O", "4c", 0.0391, 0.25, 0.2258], ["O", "4c", 0.2007, 0.25, 0.5851], ["O", "4c", 0.3466, 0.25, 0.415], ["O", "4c", 0.3691, 0.25, 0.7913], ["O", "8d", 0.0519, 0.0582, 0.7059], ["O", "8d", 0.0685, 0.5515, 0.0986], ["O", "8d", 0.1101, 0.0543, 0.4186], ["O", "8d", 0.2295, 0.0385, 0.2258]], "relaxed_in": "r²SCAN", "starting_structure": "a measured one from the Crystallography Open Database"}, "ground_state": {"method": "r²SCAN", "program": "dft", "energy_above_hull_meV_per_atom": 0, "magnetic_order": "none"}, "notes_on_the_results": {"notes": ["Where the asymmetry is near 1, Vzz's sign and axis say little.", "The remaining notes are on the crystal's structure and ground state.", "The ground state's band edges weren't searched for again with spin–orbit coupling, so its gap with that may be too wide."]}, "run_times": {"this_property": ["r²SCAN single point with electric field gradients (80 atoms, 45 k-points, 800 eV cutoff): 3.4 min on 32 vCPUs (Intel Xeon)."]}}